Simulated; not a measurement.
{"formula": "Sr2TiMoO6", "space_group": "C2/m", "property": "refractive index and optical absorption", "method": {"name": "r²SCAN+U by independent particles, moved to HSE06's gap, without excitons, local fields, phonons or spin–orbit coupling", "program": "dft", "known_error": "We have no test on magnets, and in our tests on 54 other crystals with direct gaps over 1.2 eV, it missed the refractive index measured below the gap by 3% on average."}, "notes": ["Those differ slightly, which adds to the error of any difference between the runs, and can by itself fail a check.", "In a magnet one shift for all transitions is crude, and those within an ion's own shell, which colour many such crystals, are missing.", "The onsets share the error of HSE06's gap. In our one test on a magnet of a 4d or 5d metal HSE06's gap was about 2 eV wider than the measured one, and in 44 magnetic insulators of 3d metals it missed by 0.7 eV on average.", "The remaining notes are on the crystal's structure and ground state.", "The crystal's structure is within 0.1 Å of space group I4/m.", "The gap in r²SCAN+U may be too narrow, but a U on Mo or W can also open a gap in a crystal that is really a metal.", "r²SCAN+U can choose the wrong magnetic order, or give one to a crystal that really has none.", "With a U, an order of the d orbitals can distort a crystal far more than it really does."], "caution": "Some of these results are doubtful; see the notes after them.", "structure": {"cell": {"a": 7.855, "b": 7.92, "c": 5.582, "beta": 134.39}, "sites": [["Sr", "4g", 0, 0.2508, 0], ["Ti", "2c", 0, 0, 0.5], ["Mo", "2d", 0, 0.5, 0.5], ["O", "4h", 0, 0.2482, 0.5], ["O", "4i", 0.2149, 0, 0.4334], ["O", "4i", 0.2739, 0, 0.9834]], "relaxed_in": "r²SCAN+U (U = 1.4 eV on Ti and 2.7 eV on Mo)", "starting_structure": "a calculated one from the Materials Project"}, "values": {"refractive_index_at_long_wavelengths": 2.46, "electronic_permittivity": 6.03, "refractive_index_at_589_nm": 2.71, "refractive_index_at_589_nm_by_polarisation": {"at 8° from a": 2.62, "along b": 2.66, "nearly perpendicular to the ab plane": 2.86}, "birefringence_at_long_wavelengths": 0.048, "birefringence_at_589_nm": 0.248, "abbe_number": null, "onset_of_direct_absorption_at_1_per_μm_eV": 1.02, "onset_above_band_gap_eV": 0.48, "onset_of_direct_absorption_at_10_per_μm_eV": 2.53, "direct_absorption_at_589_nm_per_μm": 1.2, "efficiency_of_an_ideal_solar_cell_0.5_μm_thick_by_direct_absorption_percent": 9.5}, "ground_state": {"method": "r²SCAN+U", "program": "dft", "energy_above_hull_meV_per_atom": 8, "magnetic_order": "antiferromagnetic"}, "notes_on_the_results": {"notes": ["Every transition is moved up by 0.16 eV, which makes the least direct gap 0.78 eV, as in HSE06. The band gap in HSE06 is 0.54 eV, and without phonons nothing is absorbed between the two.", "The transition across r²SCAN+U's least direct gap is forbidden or nearly so: its Kane energy 2|p|²/m is under 0.01 eV. The first transition at that point whose mean Kane energy is 1 eV or more lies 1.76 eV higher.", "Some polarisation reaches 1 per μm at 1.01 eV, and each has done so by 2.21 eV. But they don't all reach it at once until 2.48 eV.", "Up to 8 eV, the mean ε₂, smoothed, has peaks of 0.73 at 1.2 eV, 10 at 2.7 eV and 6.1 at 5.1 eV.", "Light of 589 nm lies above the direct gap, so the index there is the real part of a complex one, which we haven't tested and which can change fast with the wavelength. The mean index rises by 1.2818 from 656 to 486 nm, for an Abbe number of 1.3, which doesn't count, since the crystal absorbs at or near those wavelengths.", "Sunlight (AM1.5G) offers 65.3 mA/cm² above the band gap of 0.54 eV, of which a film 500 nm thick on a mirror, with no reflection at its front, absorbs 38.9 by direct transitions. With only the radiative loss of a perfect absorber with that gap, a film's efficiency would be 9.5%.", "Where absorption is strong near so narrow a direct gap, a small error in that gap changes the index greatly, even at long wavelengths. So the index, the permittivity and any birefringence may be far off.", "HSE06 can hold up moments and open a false gap in a compound of a 4d or 5d metal that is really a metal, as many ruthenates and molybdates are.", "The remaining notes are on the crystal's structure and ground state.", "The crystal's relaxation began in space group I4/m with 10 atoms in the primitive cell, and didn't keep that symmetry."]}, "run_times": {"this_property": ["HSE06 single point with band energies (20 atoms, 30 k-points, bands at 5 k-points, spin-polarised): 82 s on 16 vCPUs (AMD EPYC).", "PBEsol+U single point, 2 runs (20 atoms, 16 k-points, spin-polarised): 10 to 12 s each on 4 vCPUs (AMD EPYC).", "PBEsol+U search for the lowest filling of the orbitals (20 atoms, 16 k-points, spin-polarised, light settings): 46 s on 4 vCPUs (AMD EPYC).", "HSE06 single point with band energies (20 atoms, 30 k-points, bands at 5 k-points, spin-polarised): 3.6 min on 16 vCPUs (AMD EPYC).", "r²SCAN+U single point with independent-particle optics, 2 runs (20 atoms, 150 k-points, spin-polarised): 62 s (1 k-point for the optics, 66 empty bands) and 30 min (96 empty bands) on 16 vCPUs (AMD EPYC).", "Together these used 9.8 vCPU-hours."]}}